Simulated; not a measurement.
{"formula": "YSc2Ir", "space_group": "Pnma", "property": "Mössbauer parameters", "of": {"nucleus": "193Ir"}, "method": {"name": "r²SCAN", "program": "dft", "known_error": "These runs use the DFT code's usual PAW data, as the ground state did."}, "notes": ["The hyperfine field rests on the calculated magnetic order, leaves out its orbital and dipolar parts, which can be as large, and isn't given as a value. It has hardly been tested at this nucleus, and may be several times off.", "Spin–orbit coupling is left out, which can move the gradients at and beside Ir. In our tests it moved some heavy elements' by next to nothing, and Bi's in Bi₂Se₃ by over half.", "The gradients are those of the magnetic state, whose order, uneven filling of the orbitals or slight distortion can give a site a gradient or an asymmetry that the structure's symmetry forbids."], "caution": "The crystal's structure or ground state is in some doubt; see the notes after the results.", "values": {"sites": {"Ir": {"isomer_shift_mm_per_s": 2.8, "quadrupole_splitting_mm_per_s": 4.6, "Vzz_1e21_V_per_m2": 29.8, "asymmetry": 0, "Vzz_axis": "at 38° to its shortest bond (to Sc)", "contact_hyperfine_field_T": null}}}, "structure": {"cell": {"a": 7.091, "b": 8.65, "c": 6.057}, "sites": [["Y", "4c", 0.0329, 0.25, 0.1189], ["Sc", "8d", 0.1715, 0.0623, 0.6627], ["Ir", "4c", 0.3839, 0.25, 0.9318]], "relaxed_in": "r²SCAN", "starting_structure": "a calculated one from the Alexandria database"}, "ground_state": {"method": "r²SCAN", "program": "dft", "energy_above_hull_meV_per_atom": 48, "magnetic_order": "ferromagnetic", "kind_of_order_is_decided_in_this_method": false}, "notes_on_the_results": {"notes": ["The parameters are for atoms at rest. Velocities are for the γ ray of 73 keV. The splitting has the sign of eQVzz, for the ground level's tabulated quadrupole moment Q of +751 mb (Stone, IAEA, INDC(NDS)-0833, 2021).", "At Ir the calculation gives a contact hyperfine field of −4.6 T, counted as positive along the crystal's net spin moment.", "By Löwdin's projections in the DFT code, Ir's d orbitals hold 8.18 electrons, and dxy + dx²−y² − (dxz + dyz)/2 − dz² is 0.00, with z along the axis of Vzz. These counts move charge from anions to cations, so they compare only between sites with like neighbours, and to about 0.03 electron. A positive imbalance makes Vzz more positive, but uneven p orbitals, which aren't counted, often outweigh it.", "The isomer shift is against Ir metal, from the density at the nucleus by a straight line that is fitted to the measured shifts of 7 sites. So few sites make the known error itself unsure, and five of them are complex ions, which we calculated in salts of our own choice.", "The remaining notes are on the crystal's structure and ground state.", "DFT often gives a metal weak moments that the real one lacks, so this one's may not be real."]}, "run_times": {"this_property": ["r²SCAN single point with electric field gradients (16 atoms, 540 k-points, spin-polarised): 6.4 min on 16 vCPUs (Intel Xeon).", "r²SCAN single point with electric field gradients on a coarser k-mesh as a check (16 atoms, 240 k-points, spin-polarised): 2.6 min on 16 vCPUs (Intel Xeon).", "r²SCAN single point (16 atoms, 240 k-points, spin-polarised): 2.4 min on 16 vCPUs (Intel Xeon).", "Together these used 3.0 vCPU-hours."]}}